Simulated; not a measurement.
{"formula": "Mg2TiO4", "space_group": "Fd-3m", "property": "point defect", "of": {"defect": "interstitial O"}, "method": {"name": "HSE06 supercell at one k-point, with the atoms held where r²SCAN left them after a search in PBEsol, and corrected for its size", "program": "VASP 6.6.1, with our DFT code for the band gap and the permittivities, and pydefect 0.10.1 for the correction", "known_error": "This sort of defect wasn't checked systematically, but donors' levels deeper than 0.1 eV were 0.3 eV from measured ones on average, and anion vacancies' 0.5 eV; it binds localised holes less deeply than our study in r²SCAN, by up to 2 eV in the widest gaps."}, "notes": ["VASP then ran HSE06 on six of the defect's structures and on the perfect cell, with the atoms held. Those are the states that were stable in r²SCAN or might become so, and the hybrid hasn't tested any other charge. The valence-band top is the perfect cell's highest level, moved by r²SCAN's step from its k-point to the true top, and the gap of 6.3 eV is HSE06's by our DFT code.", "Each charge's spin was chosen at a k-point that splits degenerate levels, and in PBEsol unless another came close there, so a higher one may be the true one. Only its likeliest places were calculated, so a lower one may have been missed. Only the nearest neighbours are listed, so longer bonds may be left out.", "The remaining notes are on the crystal's structure and ground state.", "In a wide-gap oxide of Ti, V, Nb, Ta, Mo or W, the gap in r²SCAN is typically 0 to 15% below the measured edge of absorption, by our tests."], "caution": "Some of these results are doubtful; see the notes after them.", "structure": {"origin_choice": 2, "cell": {"a": 8.378}, "sites": [["Mg", "16c", 0, 0, 0], ["Ti", "8b", 0.375, 0.375, 0.375], ["O", "32e", 0.2482, 0.2482, 0.2482]], "relaxed_in": "r²SCAN", "starting_structure": "a calculated one from the Open Quantum Materials Database"}, "values": {"host_band_gap_eV": 6.3, "stable_charges": [2, 1, 0, -2], "transition_levels": [{"charges": "+2/+1", "above_valence_band_eV": 0.58, "below_conduction_band_eV": 5.72}, {"charges": "+1/0", "above_valence_band_eV": 1.29, "below_conduction_band_eV": 5.01}, {"charges": "0/-2", "above_valence_band_eV": 3.79, "below_conduction_band_eV": 2.51}]}, "ground_state": {"method": "r²SCAN", "program": "our DFT code", "energy_above_hull_meV_per_atom": 0, "magnetic_order": "none"}, "notes_on_the_results": {"notes": ["Charges from +4 to −2 were calculated, in a supercell of 84 atoms whose images lie 10.3 Å apart. There, at one mean-value k-point, away from Γ, VASP relaxed 26 defect structures with PBEsol, and then, with r²SCAN, the best at each charge that the defect held. A relaxation stops, often at its first step in the second functional, once it is predicted to gain under 4 meV more in the first or 8 meV in the second, and that gain is counted. One that runs out of steps may have up to 50 meV left. The size correction (after Kumagai and Oba) uses a static permittivity of 9.6.", "As the Fermi level rises through the gap, the defect's charge goes from +2 to +1, then 0, then −2. (+2/+1) lies 0.58 eV above the valence-band top and 5.72 eV below the conduction-band bottom. (+1/0) lies 1.29 eV above the valence-band top and 5.01 eV below the conduction-band bottom. (0/−2) lies 3.79 eV above the valence-band top and 2.51 eV below the conduction-band bottom. It takes more than one electron at once (negative U), and there the charge −1 lies 0.16 eV higher.", "Counting from the valence-band top, the study from r²SCAN's energies, in the same gap, has (+2/+1) at 0.68 eV; (+1/0) at 1.39 eV; (0/−1) unsettled at 3.58 eV; (−1/−2) at 3.87 eV. That study's energy at a charge of −1 isn't plain r²SCAN's, whose self-interaction tends to spread a carrier. The trapped hole's energy is taken from its orbital, as calculated in the same structure without that carrier.", "At a charge of −2, it has 2 Ti at 1.89 to 2.06 Å, 2 Mg at 1.98 to 2.15 Å and 1 O at 2.26 Å, and one O atom has moved 1.2 Å away from it. At a charge of 0, it has 1 O at 1.52 Å. At a charge of +1, with one unpaired electron and 71% of the atoms' spin on two O, it has 1 O at 1.38 Å, and one O atom has moved 0.7 Å away from it. At a charge of +2, with two unpaired electrons and 70% of the atoms' spin on two O, it has 1 O at 1.27 Å, and one Ti atom has moved 1.2 Å away from it.", "At a charge of +2, HSE06 leaves a force of 2.1 eV/Å, net of any in the perfect cell, on an atom, so that state might gain up to some tenths of an eV by relaxing. With self-interaction taken out, the study in r²SCAN traps a hole 3.87 eV from the valence-band top, at a charge of −1. Methods can differ by half an eV or more on such a carrier, even on one structure.", "In the study in r²SCAN, the last hole at a charge of +2 is bound hardly more deeply, if at all, than one that traps itself in the perfect crystal, which gains 0.57 eV with its self-interaction avoided. So it may belong or pass to the host, and that charge may not be stable. In such a compound of Ti, HSE06's gap may be too wide as well as too narrow, and the levels' depths err with it."]}, "run_times": {"this_property": ["Our DFT code, r²SCAN single point (14 atoms, 4×4×4 k-mesh): 5 s on 4 vCPUs (AMD EPYC).", "Our DFT code, HSE06 single point with band energies (14 atoms, 4×4×4 k-mesh, bands at 1 k-point): 31 s on 16 vCPUs (AMD EPYC).", "Our DFT code, r²SCAN single point with band energies (14 atoms, 5×5×5 k-mesh, bands at 4 k-points): 9 s on 4 vCPUs (AMD EPYC).", "Our DFT code, r²SCAN DFPT Γ-point phonons, permittivity and Born charges with their ground state (14 atoms, 4×4×4 k-mesh, further k-points of its own for the field's response): 22 s on 16 vCPUs (AMD EPYC).", "pydefect, finite-size charge corrections, 39 runs: 1 to 4 s each on 4 vCPUs (AMD EPYC), summing to 98 s.", "Its runs, timed or not, include those on the perfect crystal, and the semilocal search for the defect's structures."]}}